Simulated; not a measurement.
{"formula": "YPt2Al3", "space_group": "C2/m", "property": "orbital make-up of the electronic states", "method": {"name": "r²SCAN, with Löwdin's projections of the states", "program": "our DFT code", "known_error": "In our tests on 61 crystals, our DFT code and VASP agreed within 0.05 eV on a centre and 1 point on a share nine times in ten, but another choice of orbitals often changes a share by 10 to 60% of itself, and typically moves a centre by 0.1 eV, or by 0.3 for an early metal's d and 0.7 for a metal's p."}, "notes": ["Our DFT code projects the states on free atoms' orbitals, made orthogonal by Löwdin's method, and our own script averages over energy, so counts and shares are approximate.", "A shell's centre is the mean energy of the middle 80% of its filled states, over all its element's atoms, and its marks are the means around their 10% and 90% points. Its count includes its share of the bonds, so a formally empty shell has one too.", "Energies are from the Fermi level, and states are counted down to −12 eV, or −17 for Y 4d and Al 3p. A shell may have gaps between its marks, so its centre is a mean and needn't be a level. Weight in a distant band can pull a mark far out, and the centre too.", "Densities of states are of both spins, and are converged to about 5%, except beside narrow peaks and in dips. Those at the Fermi level are averaged over about 0.1 eV, so beside a steep edge they take in its tail.", "The rest of the states lies in shells that aren't named, such as most elements' outer s, or in no orbital, as between the atoms. Most metals' empty p shells aren't projected on, so their neighbours' counts and shares take in part of that weight.", "The d shell of Y is wide enough to take in part of the neighbours' states, so its weight in the filled states and at the Fermi level can be too high.", "These states are calculated without spin–orbit coupling, which would split Pt 5d."], "structure": {"cell": {"a": 16.499, "b": 4.113, "c": 9.975, "beta": 107.15}, "sites": [["Y", "2a", 0, 0, 0], ["Y", "4i", 0.1563, 0, 0.7049], ["Pt", "4i", 0.1986, 0, 0.1286], ["Pt", "4i", 0.3606, 0, 0.5475], ["Pt", "4i", 0.4751, 0, 0.2206], ["Al", "2d", 0, 0.5, 0.5], ["Al", "4i", 0.0434, 0, 0.3529], ["Al", "4i", 0.2162, 0, 0.391], ["Al", "4i", 0.3285, 0, 0.0384], ["Al", "4i", 0.3709, 0, 0.7995]], "relaxed_in": "r²SCAN", "starting_structure": "a calculated one from the Alexandria database"}, "values": {"filled_shells": {"Y 4d": {"electrons_per_atom": 1.9, "centre_eV": -2.52, "lower_mark_eV": -6.2, "upper_mark_eV": -0.3}, "Pt 5d": {"electrons_per_atom": 9.0, "centre_eV": -4.1, "lower_mark_eV": -5.8, "upper_mark_eV": -2.5}, "Al 3p": {"electrons_per_atom": 2.2, "centre_eV": -3.73, "lower_mark_eV": -7.7, "upper_mark_eV": -0.6}}, "states_at_the_fermi_level_per_eV_per_atom": 0.42, "mean_states_per_eV_per_atom_in_ranges_from_the_fermi_level": {"−1.5 to 0 eV": 0.46, "−0.3 to 0 eV": 0.45, "0 to 0.3 eV": 0.42, "0 to 1.5 eV": 0.34}, "shares_at_the_fermi_level_percent": {"Al 3p": 41, "Y 4d": 27, "Pt 5d": 16, "the rest": 16}, "states_at_the_fermi_level_per_eV_per_atom_of_its_element": {"Y 4d": 0.69, "Pt 5d": 0.2, "Al 3p": 0.35}}, "ground_state": {"method": "r²SCAN", "program": "our DFT code", "energy_above_hull_meV_per_atom": 34, "magnetic_order": "none"}, "notes_on_the_results": {"notes": ["Within 1.5 eV of the Fermi level the density of states, per eV and atom and averaged over about 0.1 eV, is highest (0.51) at −0.35 eV. Within 1.5 eV of the Fermi level it is lowest (0.25) at +1.20 eV.", "The remaining notes are on the crystal's structure and ground state.", "Another structure of this formula, one built by analogy with a form of YNi₂Al₃, in space group P6/mmm, lies 12 meV per atom below the crystal."]}, "run_times": {"this_property": ["Our DFT code, r²SCAN single point with density of states (18 atoms, 324 k-points, 2,023-point k-mesh for the density of states): 1.9 min on 16 vCPUs (AMD EPYC)."]}}